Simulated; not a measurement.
{"formula": "MnAuAl", "space_group": "P6_3/mmc", "property": "a calculation that gave no result", "of": {"calculation": "magnetocrystalline anisotropy", "settings": {"functional": "r2SCAN", "self-consistent": false}}, "method": {"name": "magnetocrystalline anisotropy, for the crystal as relaxed in r²SCAN", "program": "dft"}, "notes": ["The remaining notes are on the crystal's structure and ground state.", "r²SCAN can give a metal moments that are too large, or that the real one lacks, and can choose the wrong order.", "r²SCAN's large moments on Mn made several metals' volumes over 5% too large in our tests."], "caution": "The crystal's structure or ground state is in some doubt; see the notes after the results.", "structure": {"cell": {"a": 4.4, "c": 5.673}, "sites": [["Mn", "2a", 0, 0, 0], ["Au", "2c", "1/3", "2/3", 0.25], ["Al", "2d", "1/3", "2/3", 0.75]], "relaxed_in": "r²SCAN", "starting_structure": "a calculated one from the Alexandria database"}, "ground_state": {"method": "r²SCAN", "program": "dft", "energy_above_hull_meV_per_atom": 9, "magnetic_order": "antiferromagnetic"}, "notes_on_the_results": {"notes": ["The anisotropy is not settled, since spin–orbit coupling cants the spins or mixes the levels too strongly for second variation to hold. Second variation gives K = 0.57 MJ/m³, which isn't given as a value. Spin–orbit coupling is added to the collinear state by second variation. In r²SCAN the spin moments within atomic spheres are Mn ±4.01, Au ±0.03 μB. The finest k-mesh has 8,505 points, with 111 empty bands and a smearing of 0.1 eV.", "The remaining notes are on the crystal's structure and ground state.", "In its magnetic order, a distortion strains the crystal by up to 0.2% and shifts atoms by up to 0.01 Å, which is averaged out in the structure that is given."]}, "run_times": {"this_calculation": ["r²SCAN single point with force-theorem magnetic anisotropy, 3 runs (12 atoms, 315 k-points, spin-polarised): from 38 s to 6.4 min (8,505-point k-mesh for the non-self-consistent bands) on 16 vCPUs (AMD EPYC), summing to 9.9 min.", "pymatgen, Ewald sums of magnetic dipoles: 2 s on 4 vCPUs (AMD EPYC).", "Together these used 2.6 vCPU-hours."]}}